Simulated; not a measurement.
{"formula": "HfI2Cl2", "space_group": "P2/c", "property": "relaxed structure and formation energy", "method": {"name": "r²SCAN+rVV10", "program": "dft", "known_error": "On crystals of molecules or chains in our tests, it missed measured formation enthalpies by 0.07 eV per atom and volumes by 3% on average. Its competing phases and elements may have used any of our builds. Put on one zero, their energies agreed within 0.13 meV per atom in nine of ten, but about one magnetic run in fifty ended in another state."}, "notes": ["The values with spin–orbit coupling rest on a further run, with no atom moved. All the others leave it out.", "The hull is built from a list of measured and predicted phases of these elements, in the same method. Most of those were relaxed by a learned potential and then loosely by DFT, which in a few left the potential's cell as it was.", "In our tests the cohesive energies of 22 transition metals missed by 0.4 eV per atom on average, and a compound carries its elements' errors in proportion.", "The formation energy is relative to hcp Hf, solid I₂ and Cl₂ molecules.", "Our list of phases has no other structure of this formula, so none was compared.", "The gap of a halide in r²SCAN+rVV10 is typically 25 to 35% too narrow, by our tests.", "With spin–orbit coupling a gap in r²SCAN+rVV10 is usually too narrow, so it needn't be nearer the real one than the gap without."], "values": {"formation_energy_eV_per_atom": -1.59, "energy_above_hull_meV_per_atom": 6, "cohesive_energy_eV_per_atom": 4.03, "band_gap_eV": 2.72, "gap_is_direct": false, "least_direct_gap_eV": 2.76, "density_g_per_cm3": 4.86, "volume_Å3_per_atom": 34.42, "magnetic_order": "none", "formation_energy_with_spin_orbit_eV_per_atom": -1.582, "band_gap_with_spin_orbit_eV": 2.57, "least_direct_gap_with_spin_orbit_eV": 2.62, "dimensions_of_bonding": 1, "is_polar": false, "nearest_neighbours_Å": {"Hf–Cl": 2.47, "Hf–I": 2.69}, "neighbours": {"Hf": "4 Cl (2 at 2.47 and 2 at 2.64 Å) and 2 I at 2.69 Å [HfCl₄I₂ octahedron, angles 80 to 99°]", "I": "1 Hf at 2.69 Å", "Cl": "2 Hf at 2.47 and 2.64 Å (100° apart)"}, "shortest_distances_of_other_pairs_Å": {"Hf–Hf": 3.94}, "lowest_mixture_of_other_formulas": [{"formula": "HfCl4", "space_group": "P2/c", "share_of_atoms": 0.5, "formation_energy_eV_per_atom": -2.168, "structure_is_from": "the Materials Project"}, {"formula": "HfI4", "space_group": "C2/c", "share_of_atoms": 0.5, "formation_energy_eV_per_atom": -1.024, "structure_is_from": "the Materials Project"}], "energy_above_that_mixture_meV_per_atom": 6}, "structure": {"cell": {"a": 6.397, "b": 8.809, "c": 6.176, "beta": 98.53}, "sites": [["Hf", "2e", 0, 0.1385, 0.25], ["I", "4g", 0.2685, 0.3403, 0.4663], ["Cl", "4g", 0.218, 0.0859, 0.9594]], "relaxed_in": "r²SCAN+rVV10", "before_relaxation": {"source": "a calculated one, made by putting other elements into a structure from the Materials Project or the Crystallography Open Database and relaxing it with the learned potential PET-OMat", "space_group": "P2/c", "cell": {"a": 7.656, "b": 9.472, "c": 6.34, "beta": 102.34}, "sites": [["Hf", "2e", 0, 0.1281, 0.25], ["I", "4g", 0.2425, 0.3137, 0.462], ["Cl", "4g", 0.1791, 0.0826, 0.9715]]}}, "notes_on_the_results": {"notes": ["DFT reaches this structure both by itself and after a learned potential has taken the relaxation's first steps. No distortion of lower symmetry was looked for, except any that an order of spins or orbitals brings, so the crystal may be unstable against one.", "Through its 2 I and 4 Cl, Hf shares edges with 2 Hf.", "The strongest bonds, judged by their lengths, form chains, and the shortest contact between those is Cl–Cl at 3.88 Å.", "No moments survive from a start with parallel spins.", "The band gap is indirect, from a point near k = (0.43, 0.3, −0.45) to the zone-boundary point k = (0, 0.5, 0). The least direct gap lies at a point near k = (0, 0.11, 0). Here k is in the reciprocal axes of the conventional cell."]}, "run_times": {"relaxation_and_ground_state": ["r²SCAN+rVV10 single point, 2 runs (10 atoms, spin-polarised): 10 s (24 k-points) and 14 s (36 k-points) on 16 vCPUs (Intel Xeon).", "r²SCAN+rVV10 single point (10 atoms, 20 k-points): 7 s on 4 vCPUs (Intel Xeon Platinum 8488C).", "r²SCAN+rVV10 relaxation, 2 runs (10 atoms): 14 s (20 k-points, 6 steps) and 17 s (36 k-points, 7 steps) on 4 vCPUs (AMD EPYC).", "r²SCAN+rVV10 relaxation, 2 runs (10 atoms): 12 s (108 k-points, 2 steps) and 21 s (20 k-points, 6 steps) on 16 vCPUs (Intel Xeon).", "r²SCAN+rVV10 single point with band energies, 2 runs (10 atoms, 36 k-points): 3 s (bands at 45 k-points) and 3 s (bands at 88 k-points) on one H100 GPU.", "r²SCAN+rVV10 single point with band energies (10 atoms, 36 k-points, bands at 19 k-points): 9 s on 16 vCPUs (Intel Xeon).", "r²SCAN+rVV10+SOC single point with band energies (10 atoms, 20 k-points, bands at 14 k-points): 3 s on one H100 GPU.", "r²SCAN+rVV10+SOC single point with band energies (10 atoms, 20 k-points, with a search for the band edges over many further k-points): 20 s on 16 vCPUs (Intel Xeon).", "Together these used 25 vCPU-minutes and 8 s of an H100."]}}